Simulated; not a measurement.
{"formula": "Mn3O4", "space_group": "I4_1/amd", "property": "the gap and the moments in a hybrid functional", "method": {"name": "a hybrid functional, starting from the crystal as relaxed in r²SCAN+U (U = 1.7 eV on Mn)", "program": "dft", "settings": {"hybrid": "r2SCAN0"}, "run_in": "r²SCAN0", "as_run": ["The DFT code calculated the crystal as relaxed in r²SCAN+U, with no atom moved and in its magnetic order, in r²SCAN0, which has 25% exact exchange at every range, with the rest of exchange and correlation from r²SCAN."], "in_general": "Bands and any moments are made self-consistent in the hybrid from the ground state's magnetic order, with atoms held and without spin–orbit coupling. The less a crystal screens, the more exact exchange it needs. In our tests against 125 nonmagnetic solids' measured gaps, HSE06 was mostly nearer where PBE0 gave under 5 eV, which averaged 0.5 too wide. PBE0 was nearer above. Beyond 6.5 eV both fell short. The DFT code gives the levels and the moments, and our own scripts find the band edges among them."}, "notes": ["The DFT code calculated the crystal as relaxed in r²SCAN+U, with no atom moved and in its magnetic order, in r²SCAN0, which has 25% exact exchange at every range, with the rest of exchange and correlation from r²SCAN."], "values": {"band_gap_by_r²SCAN0_in_eV": 3.82}, "structure": {"origin_choice": 2, "cell": {"a": 5.78, "c": 9.48}, "sites": [["Mn", "4a", 0, 0.75, 0.125], ["Mn", "8d", 0, 0, 0.5], ["O", "16h", 0, 0.0277, 0.258]], "relaxed_in": "r²SCAN+U (U = 1.7 eV on Mn)", "starting_structure": "a measured one from the Crystallography Open Database"}, "notes_on_the_results": {"notes": ["Band gap (r²SCAN0): 3.82 eV, indirect, from a point near k = (0.38, 0.34, 0.49) to the zone-boundary point k = (0.5, 0.5, 0). The least direct gap is 3.85 eV, at a point near k = (0.5, 0.5, 0.36). r²SCAN+U's own gap is 1.44 eV, from a point near k = (0.38, 0.34, 0.49) to a point near k = (0.5, 0.5, 0.36), and its least direct gap is 1.47 eV. Here k is in the reciprocal axes of the conventional cell.", "Moments in r²SCAN0: Mn1 4.10 (4.03 before), Mn2 3.39 (3.35 before) μB, with a net moment of 0.00 μB per formula unit."]}, "run_times": {"this_calculation": ["r²SCAN0 single point with band energies (14 atoms, 4×4×4 k-mesh, bands at 4 k-points, spin-polarised): 5.1 min on 16 vCPUs (Intel Xeon)."]}}